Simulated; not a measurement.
{"property": "formation energy and charge levels of a defect in a 2D semiconductor or insulator", "host": "monolayer HfS₂ (1T)", "formula": "HfS2", "defect": "Al on a site of S", "symbol": "Al_S", "series": ["Atoms on a site of S, in monolayer HfS₂, with what is put in changing", "Monolayers with Al on the site of an anion, with the host changing"], "method": "Plane-wave PAW DFT in our DFT code, on a free-standing monolayer that repeats only in its plane, with no symmetry and no vibrations. r²SCAN+rVV10 made 93 rough relaxations in a cell of 36 sites at one k-point, from different sites, remade bonds, random moves and net spins, and from the lowest neutral shapes among 120 relaxations in the learned potential PET-MAD and in another. r²SCAN+rVV10 relaxed the lowest few at each charge in the main cell of 108 sites at Γ, and HSE06, which has no dispersion here, relaxed the lowest few of those, and each charge's shape at the next. r²SCAN+rVV10 also tried HSE06's lowest. rev-vdW-DF2 relaxed only r²SCAN+rVV10's lowest, or failing that HSE06's. Each of these three functionals has its own lattice, which is held. Forces were brought under 0.025 eV/Å. The charges from −2 to +2 were tried. The screened hybrid is a single point on HSE06's structure. It is r²SCAN with a share of exact exchange that follows the sheet's calculated screening, from 10% at short range to 100% at long range. Spin–orbit coupling is only in the values that name it, which are single points with any moment along the normal. Each listed charge's lowest state in the main cell was tested by our DFT code's search for lower electronic states. A charged cell is corrected to a lone defect by our own form of the dielectric-slab correction (after Komsa and others, Phys. Rev. X 4, 031044), with r²SCAN+rVV10's static polarisabilities and the far atoms' potentials.", "lab_check_and_known_error": "This kind missed its lab check for levels, sites and ionisation energies, and passed it for the type of doping. The levels were measured by tunnelling in Mo and W dichalcogenides on substrates, while these sheets are free, and are themselves uncertain by 0.1 to 0.35 eV. With spin–orbit shifts added, HSE06's one-electron levels missed 21 measured depths by 0.30 eV on average (14% of the gap, against a mark of 10%), mostly by being shallower, and ordered 87% of clearly different pairs rightly. Its charge transition levels missed 12 by 0.29 eV (15%), the screened hybrid's by 0.27 (14%), and both ordered only 55% rightly. HSE06 had the measured type of doping in 24 of 26 cases, and the site, shape or spin in 10 of 14, some of them measured on thicker crystals, and two hosts' ionisation energies missed by 3% on average. Before doubtful measurements were set aside those were 25 of 29, 10 of 15 and, for three hosts, 6%. No formation energy was checked against a measurement. In r²SCAN+rVV10, and mostly in Mo and W dichalcogenides, a cell about twice as large moved formation energies and levels by 0.02 eV on average (under 1% of the mean energy or gap), though a shallow carrier's can move by 0.2. In that functional VASP repeated 49 formation energies to 0.02 eV on average (0.7% of their mean size), and 99 levels to under 0.01 eV (0.3% of the gap). In 59 cases from across this kind, a search with three times the starts found an HSE06 state that was over 0.1 eV lower (4% of a typical gap) at 10 of 195 charges, by up to 0.85 eV, though at none in a Mo or W dichalcogenide.", "definitions": "A defect counts as named while its guests stay near their sites and no other atom leaves its own by most of a bond. Other defects of the same atoms, such as swaps, weren't searched in full. Charge transition levels are thermodynamic, between the lowest shapes and spins found at each charge, and include the weakly screened energy of charging a sheet in vacuum. Of the band gaps, only the screened hybrid's and G₀W₀'s have that energy too, so a level just beyond another method's edge (a negative depth) can be inside a free sheet's gap. The screened hybrid's depths can be a few tenths of an eV too large, as its gap is mostly wider than G₀W₀'s and lacks spin–orbit coupling. A substrate or a dielectric would narrow the gap, and make donors and acceptors shallower. A carrier spreads over the cell if its mean weight on the outer half of the atoms is over 60% of that on all. A charge that is only such a carrier isn't counted, and a method that doesn't hold a charge has no value for its levels. A defect that is positive at mid-gap acts as a donor, and one that is negative as an acceptor, while a neutral one may still be a deep trap. There two charges are given where a level lies within 0.1 eV, and a neutral defect's spread carrier counts as given up. The screening length is 2π times the in-plane polarisability. One-electron levels are Kohn–Sham eigenvalues above that method's valence band, aligned by the far atoms with no charge correction. They're among the ten bands on either side of the last filled one, less those that spread over the cell. Without spin or spin–orbit coupling each holds two electrons. HSE06's solid reservoirs have r²SCAN+rVV10's cells, which are scaled to its own minimum unless they hold layers, chains or molecules. In a limit that is rich in one of the host's elements, the monolayer sets the other's, and no further compound is considered. A method in which the monolayer is unstable against its elements has no such limits. Heights count from the bent sheet, and nearest atoms are in Å from the defect's middle, with z along the normal. Moments are Hirshfeld's. A small v is a vacancy.", "notes": ["At the charge -2, HSE06 didn't hold a further electron at the defect.", "The charge +3 wasn't tried, and may be stable too."], "host_values": {"lattice_constants_Å": {"HSE06": [3.649], "r²SCAN+rVV10": [3.633], "rev-vdW-DF2": [3.629]}, "bonds_in_HSE06_Å": {"Hf–S": [2.55]}, "band_gap_eV": {"HSE06": 2.18, "screened hybrid": 3.05, "r²SCAN+rVV10": 1.63, "rev-vdW-DF2": 1.22, "r²SCAN+rVV10 with spin–orbit coupling": 1.56, "G₀W₀ from r²SCAN, on HSE06's structure": 3.04}, "valence_band_from_the_vacuum_eV": {"HSE06": -7.06, "screened hybrid": -7.5, "r²SCAN+rVV10": -6.71, "rev-vdW-DF2": -6.52, "r²SCAN+rVV10 with spin–orbit coupling": -6.64}, "static_screening_length_in_r²SCAN+rVV10_Å": 101.8, "carriers_trapped_by_the_perfect_sheet": {"about": "In the same cells and methods, the sheet with no defect was searched for a pair of holes or of electrons that traps itself, from joined atoms and broken bonds, and in HSE06 for a single carrier, from a few distortions. A positive depth means that they are lower trapped than in the band, and a negative one that the state is metastable. No barrier to trapping was calculated, and none of this was checked against a measurement.", "states": [{"carriers": "two holes", "structure_in_HSE06": "Of the host's atoms, these have drawn together: S–S from 3.65 to 2.09 Å. Of the host's atoms, these have drawn apart: Hf–S from 2.55 to 3.66 Å (×2). The sheet bends by 0.2 Å across the cell.", "transition": "(+2/0)", "above_the_valence_band_eV": {"HSE06": -0.27, "screened hybrid": 0.06, "r²SCAN+rVV10": -0.7}}]}, "formation_energy_eV_per_formula_unit": {"HSE06": -5.32, "r²SCAN+rVV10": -5.21, "rev-vdW-DF2": -4.72}}, "formation_energy_when_neutral_eV": {"caution": "Some of these results are doubtful; see the notes after them.", "from fcc Al and α-S": {"HSE06": 5.13, "r²SCAN+rVV10": 4.99, "rev-vdW-DF2": 4.18}, "on the two limits": "They are lower bounds, since a guest's own compounds with the host's elements may form first, which can raise them by several eV.", "Hf-rich, with Al from fcc Al": {"HSE06": 2.47, "r²SCAN+rVV10": 2.39, "rev-vdW-DF2": 1.83}, "S-rich, with Al from fcc Al": {"HSE06": 5.13, "r²SCAN+rVV10": 4.99, "rev-vdW-DF2": 4.18}, "notes_on_the_results": {"caution": ["A carrier spreads over the cell, so this value depends on the cell's size. In r²SCAN+rVV10 it moves by +0.22 eV from Γ to the zone's boundary."]}}, "charge_with_the_Fermi_level_at_mid_gap": {"HSE06": "+2", "screened hybrid": "+2", "r²SCAN+rVV10": "+2", "rev-vdW-DF2": "+2 or +1"}, "charges_stable_within_the_gap": {"HSE06": [2, 1, 0], "screened hybrid": [2, 1, 0, -1]}, "charge_transition_levels": [{"transition": "(+2/+1)", "caution": "Some of these results are doubtful; see the notes after them.", "from_the_vacuum_eV": {"HSE06": -5.59, "screened hybrid": -5.55, "r²SCAN+rVV10": -5.68, "rev-vdW-DF2": -5.89, "r²SCAN+rVV10 with spin–orbit coupling": -5.67}, "above_the_valence_band_eV": {"HSE06": 1.46, "screened hybrid": 1.95, "r²SCAN+rVV10": 1.03, "rev-vdW-DF2": 0.62, "r²SCAN+rVV10 with spin–orbit coupling": 0.97}, "below_the_conduction_band_eV": {"HSE06": 0.72, "screened hybrid": 1.11, "r²SCAN+rVV10": 0.6, "rev-vdW-DF2": 0.6, "r²SCAN+rVV10 with spin–orbit coupling": 0.59}, "notes_on_the_results": {"caution": ["In r²SCAN+rVV10, rev-vdW-DF2 and r²SCAN+rVV10 with spin–orbit coupling a carrier spreads over the cell, unlike in HSE06."]}}, {"transition": "(+1/0)", "caution": "Some of these results are doubtful; see the notes after them.", "from_the_vacuum_eV": {"HSE06": -5.13, "screened hybrid": -5.11, "r²SCAN+rVV10": -5.32, "rev-vdW-DF2": -5.51, "r²SCAN+rVV10 with spin–orbit coupling": -5.31}, "above_the_valence_band_eV": {"HSE06": 1.93, "screened hybrid": 2.39, "r²SCAN+rVV10": 1.39, "rev-vdW-DF2": 1.01, "r²SCAN+rVV10 with spin–orbit coupling": 1.33}, "below_the_conduction_band_eV": {"HSE06": 0.25, "screened hybrid": 0.67, "r²SCAN+rVV10": 0.24, "rev-vdW-DF2": 0.22, "r²SCAN+rVV10 with spin–orbit coupling": 0.23}, "notes_on_the_results": {"caution": ["A carrier spreads over the cell, so this is a shallow, band-like level whose depth is mostly set by the cell's size, above all in the screened hybrid. In r²SCAN+rVV10 it moves by +0.10 eV from Γ to the zone's boundary."]}}, {"transition": "(0/-1)", "caution": "Some of these results are doubtful; see the notes after them.", "from_the_vacuum_eV": {"HSE06": -4.46, "screened hybrid": -4.67}, "above_the_valence_band_eV": {"HSE06": 2.6, "screened hybrid": 2.82}, "below_the_conduction_band_eV": {"HSE06": -0.41, "screened hybrid": 0.23}, "notes_on_the_results": {"caution": ["A carrier spreads over the cell at one of the two charges, so this value depends on the cell's size. At the charge -1 the carrier is lower when spread over the cell in HSE06, where a higher state that holds it is counted."]}}], "agreement_of_the_methods": "HSE06, r²SCAN+rVV10 and rev-vdW-DF2 agree on the sign of the formation energy from the elements, and span 0.95 eV, or 19% of the largest. HSE06, screened hybrid, r²SCAN+rVV10 and rev-vdW-DF2 agree on its charge at mid-gap, though a level lies close to there. From the vacuum, the 4 functionals' (+2/+1) levels span 0.34 eV, or 16% of HSE06's gap. From the vacuum, the 4 functionals' (+1/0) levels span 0.40 eV, or 18% of HSE06's gap. From the vacuum, the 2 functionals' (0/-1) levels span 0.21 eV, or 10% of HSE06's gap.", "states": [{"charge": 2, "method": "HSE06", "net_spin_μB": 1, "structure": "One Al lies 0.72 Å beyond the sheet's outer plane of atoms, bridging two atoms, with 2 S at 2.47 Å and 2 Hf at 3.12 Å. A site of S is empty, and around it Hf–Hf is 3.85 and 3.96 (×2) Å, against 3.65 Å in the perfect sheet. The sheet bends by 0.3 Å across the cell.", "largest_moments_μB": ["Al 0.52", "Hf 0.11", "Hf 0.11"], "Bader_charges_e": ["Al +0.68"], "one_electron_levels_in_the_gap_eV": {"HSE06": ["1.22: up, filled, 45% on Al, 30% on Hf, 25% on S", "0.05: down, filled, 60% on S, 26% on Al, 14% on Hf"], "r²SCAN+rVV10 with spin–orbit coupling": ["0.94: filled"]}, "charge_correction_eV": 1.95, "nearest_atoms": ["Al 0.60 -0.35 1.85", "S 1.17 -2.65 1.14", "S 2.88 0.31 1.14", "Hf -2.63 1.52 -0.39", "Hf -0.60 -1.87 -0.59", "Hf 1.32 1.46 -0.59", "S 1.19 3.31 1.14", "S -2.27 -2.68 1.14", "S -4.13 0.37 1.24", "S -2.39 3.39 1.23", "Hf 3.10 -1.79 -0.38", "S -0.67 2.44 -1.69", "S -2.45 -0.64 -1.69", "S 1.27 -0.73 -1.86"], "next_states_found": [{"higher_by_eV": {"HSE06": 0.07}, "net_spin_μB": 1, "structure": "One Al lies 0.69 Å outwards and 1.22 Å sideways from a site of S, with 2 S at 2.51 Å and 1 Hf at 2.90 Å. From it, that site's other neighbours are 2 Hf at 3.77 Å. The sheet bends by 0.4 Å across the cell."}]}, {"charge": 1, "method": "HSE06", "net_spin_μB": 0, "structure": "One Al lies 0.97 Å beyond the sheet's outer plane of atoms, bridging two atoms, with 2 S at 2.54 Å and 2 Hf at 3.26 Å. A site of S is empty, and around it Hf–Hf is 3.71 and 3.90 (×2) Å, against 3.65 Å in the perfect sheet. The sheet bends by 0.3 Å across the cell.", "Bader_charges_e": ["Al +0.55"], "one_electron_levels_in_the_gap_eV": {"HSE06": ["0.07: filled, 57% on S, 30% on Al, 13% on Hf", "1.67: filled, 40% on Hf, 34% on Al, 26% on S"], "r²SCAN+rVV10 with spin–orbit coupling": ["0.93: filled"]}, "charge_correction_eV": 0.5, "nearest_atoms": ["Al 0.61 -0.35 2.15", "S 1.18 -2.64 1.20", "S 2.88 0.30 1.20", "Hf -0.58 -1.81 -0.51", "Hf -2.62 1.51 -0.32", "Hf 1.28 1.41 -0.51", "S 1.18 3.32 1.18", "S -2.28 -2.68 1.18", "S -2.40 3.41 1.29", "S -4.15 0.37 1.29", "S -2.45 -0.64 -1.64", "S -0.67 2.44 -1.64", "Hf 3.04 -1.75 -0.33"], "next_states_found": [{"higher_by_eV": {"HSE06": 0.08}, "net_spin_μB": 2, "structure": "One Al lies 0.69 Å beyond the sheet's outer plane of atoms, bridging two atoms, with 2 S at 2.46 Å and 2 Hf at 3.08 Å. A site of S is empty, and around it Hf–Hf is 3.84 and 3.97 (×2) Å, against 3.65 Å in the perfect sheet. The sheet bends by 0.3 Å across the cell."}]}, {"charge": 0, "method": "HSE06", "net_spin_μB": 1, "structure": "One Al lies 0.91 Å beyond the sheet's outer plane of atoms, bridging two atoms, with 2 S at 2.51 Å and 2 Hf at 3.20 Å. A site of S is empty, and around it Hf–Hf is 3.71 and 3.92 (×2) Å, against 3.65 Å in the perfect sheet. The sheet bends by 0.3 Å across the cell.", "largest_moments_μB": ["Al -0.05"], "Bader_charges_e": ["Al +0.53"], "electrons_spread_over_the_cell": 1, "one_electron_levels_in_the_gap_eV": {"HSE06": ["0.05: up, filled, 59% on S, 27% on Al, 14% on Hf", "1.67: up, filled, 40% on Hf, 33% on Al, 27% on S", "0.03: down, filled, 61% on S, 26% on Al, 13% on Hf", "1.61: down, filled, 38% on Hf, 37% on Al, 25% on S"], "r²SCAN+rVV10 with spin–orbit coupling": ["0.90: filled"]}, "nearest_atoms": ["Al 0.00 0.71 2.11", "S -1.70 2.34 1.23", "S 1.70 2.34 1.23", "Hf -1.85 0.41 -0.49", "Hf 1.85 0.41 -0.49", "Hf 0.00 -3.04 -0.31", "S 3.47 -0.64 1.20", "S -3.47 -0.64 1.20", "S 1.75 -3.79 1.30", "S -1.75 -3.79 1.30", "Hf 0.00 3.50 -0.31", "S 1.77 -1.80 -1.62", "S -1.77 -1.80 -1.62"], "next_states_found": [{"higher_by_eV": {"HSE06": 0.06}, "net_spin_μB": 3, "structure": "One Al lies 0.68 Å beyond the sheet's outer plane of atoms, bridging two atoms, with 2 S at 2.46 Å and 2 Hf at 3.07 Å. A site of S is empty, and around it Hf–Hf is 3.84 and 3.97 (×2) Å, against 3.65 Å in the perfect sheet. The sheet bends by 0.3 Å across the cell."}, {"higher_by_eV": {"HSE06": 0.06}, "net_spin_μB": 1, "structure": "One Al lies 0.80 Å outwards and 1.17 Å sideways from a site of S, with 2 S at 2.56 Å and 1 Hf at 3.02 Å. From it, that site's other neighbours are 2 Hf at 3.67 Å. The sheet bends by 0.4 Å across the cell."}]}, {"charge": -1, "method": "HSE06", "net_spin_μB": 2, "structure": "One Al lies 0.56 Å outwards from a site of S, with 3 Hf at 2.86 Å.", "largest_moments_μB": ["Al 0.75", "Hf 0.28", "Hf 0.27", "Hf 0.27"], "Bader_charges_e": ["Al -0.32"], "one_electron_levels_in_the_gap_eV": {"HSE06": ["1.34 (×3): up, filled, 37% on Hf, 34% on Al, 28% on S", "1.64: down, filled, 47% on Hf, 30% on S, 23% on Al"]}, "charge_correction_eV": 0.45, "nearest_atoms": ["Al 0.00 0.00 1.96", "Hf 0.00 -2.03 -0.05", "Hf -1.76 1.02 -0.05", "Hf 1.77 1.02 -0.05", "S 1.81 3.14 1.42", "S -1.82 -3.14 1.42", "S -1.81 3.15 1.42", "S 1.82 -3.14 1.42", "S 3.63 0.00 1.42", "S -3.63 0.00 1.42", "S -1.87 -1.08 -1.48", "S 1.87 -1.08 -1.48", "S 0.00 2.16 -1.48"], "next_states_found": [{"higher_by_eV": {"HSE06": 0.1}, "net_spin_μB": 0, "structure": "One Al lies 0.55 Å outwards from a site of S, with 3 Hf at 2.79 and 2.88 (×2) Å."}]}], "lowest_neutral_shapes_of_the_search": [{"method": "r²SCAN+rVV10, roughly, in the small cell", "above_the_lowest_eV": 0.0, "net_spin_μB": 1, "structure": "One Al lies 0.74 Å beyond the sheet's outer plane of atoms, bridging two atoms, with 2 S at 2.42 and 2.46 Å and 3 Hf at 3.03, 3.05 and 3.51 Å. A site of S is empty, and around it Hf–Hf is 3.69 and 3.93 (×2) Å, against 3.63 Å in the perfect sheet."}, {"method": "r²SCAN+rVV10, roughly, in the small cell", "above_the_lowest_eV": 0.09, "net_spin_μB": 1, "structure": "One Al lies 0.64 Å outwards and 1.24 Å sideways from a site of S, with 2 S at 2.48 Å and 1 Hf at 2.85 Å. From it, that site's other neighbours are 2 Hf at 3.67 Å. The sheet bends by 0.2 Å across the cell."}, {"method": "r²SCAN+rVV10, roughly, in the small cell", "above_the_lowest_eV": 0.14, "net_spin_μB": 3, "structure": "One Al lies 0.52 Å outwards from a site of S, with 3 Hf at 2.96 (×2) and 2.98 Å."}], "run_times": ["r²SCAN+rVV10 single point in our DFT code (36 atoms): 14 s on 4 vCPUs (AMD EPYC).", "r²SCAN+rVV10 rough relaxations of the search, up to eight in turn, in our DFT code, 19 runs (36 atoms): 50 to 1,433 s each on 4 vCPUs (AMD EPYC 9755).", "relaxations with a learned potential, and not DFT (36 atoms): 6 s on one shared H100.", "relaxations with the learned potential PET-MAD, and not DFT (36 atoms): 72 s on 16 vCPUs (AMD EPYC).", "r²SCAN+rVV10 single point in our DFT code, 5 runs (108 atoms): 43 to 194 s each on 16 vCPUs (AMD EPYC, AMD EPYC 9755, Intel Xeon 6975P-C).", "r²SCAN+rVV10 relaxation in our DFT code, 21 runs (108 atoms): 127 to 634 s each on 16 vCPUs (AMD EPYC 9755, Intel Xeon 6975P-C, Intel Xeon Platinum 8259CL, Intel Xeon Platinum 8488C).", "HSE06 single point in our DFT code (108 atoms): 17 s on one H200.", "HSE06 relaxation in our DFT code, 15 runs (108 atoms): 16 to 45 s each on one H100.", "HSE06 search for a lower electronic state in our DFT code, 7 runs (108 atoms): 33 to 62 s each on one H100.", "r²SCAN+rVV10 search for a lower electronic state in our DFT code, 6 runs (108 atoms): 382 to 1,342 s each on 16 vCPUs (AMD EPYC 9755, Intel Xeon 6975P-C, Intel Xeon Platinum 8488C).", "screened hybrid single point in our DFT code (108 atoms): 38 s on one H200.", "screened hybrid single point with a search for a lower electronic state in our DFT code, 4 runs (108 atoms): 52 to 164 s each on one H100.", "rev-vdW-DF2 single point in our DFT code (108 atoms): 30 s on 16 vCPUs (AMD EPYC).", "rev-vdW-DF2 relaxation with a search for a lower electronic state in our DFT code, 4 runs (108 atoms): 330 to 986 s each on 16 vCPUs (AMD EPYC 9755, Intel Xeon 6975P-C, Intel Xeon Platinum 8488C).", "r²SCAN+rVV10 spin–orbit single point in our DFT code (108 atoms): 22 s on one H100.", "r²SCAN+rVV10 spin–orbit single point with a search for a lower electronic state in our DFT code, 3 runs (108 atoms): 39 to 57 s each on one H100."]}